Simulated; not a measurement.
{"formula": "Sc4RuPt3", "space_group": "I4/mmm", "property": "Mössbauer parameters", "of": {"nucleus": "99Ru"}, "method": {"name": "r²SCAN", "program": "dft", "known_error": "In our tests its isomer shifts missed 11 measured ones by 0.06 mm/s on average, of a range of 1.9."}, "notes": ["The parameters are for atoms at rest. Velocities are for the γ ray of 89.4 keV. The coupling is eQVzz, for the excited level's tabulated quadrupole moment Q of +231 mb (Stone, IAEA, INDC(NDS)-0833, 2021).", "The isomer shift is against Ru metal, from the density at the nucleus by a straight line that is fitted to the measured shifts of 11 sites. Four of those are complex ions, which we calculated in salts of our own choice. We haven't compared this nucleus's calculated couplings with measured ones.", "Spin–orbit coupling is left out, which can move the gradients at and beside Pt. In our tests it moved some heavy elements' by next to nothing, and Bi's in Bi₂Se₃ by over half."], "structure": {"cell": {"a": 4.536, "c": 13.444}, "sites": [["Sc", "8g", 0, 0.5, 0.1234], ["Ru", "2a", 0, 0, 0], ["Pt", "2b", 0, 0, 0.5], ["Pt", "4e", 0, 0, 0.2421]], "relaxed_in": "r²SCAN", "starting_structure": "a guess, made by putting other elements into another crystal's structure, and relaxing or resizing it with learned potentials"}, "values": {"sites": {"Ru": {"isomer_shift_mm_per_s": -0.2, "quadrupole_coupling_mm_per_s": 0.01, "Vzz_1e21_V_per_m2": 0.098, "asymmetry": 0, "Vzz_axis": "along c"}}}, "ground_state": {"method": "r²SCAN", "program": "dft", "energy_above_hull_meV_per_atom": 15, "magnetic_order": "none"}, "notes_on_the_results": {"notes": ["By Löwdin's projections, Ru's d orbitals hold 7.61 electrons, and dxy + dx²−y² − (dxz + dyz)/2 − dz² is −0.06, with z along the axis of Vzz. These counts move charge from anions to cations, so they compare only between sites with like neighbours, and to about 0.03 electron. A positive imbalance makes Vzz more positive, but uneven p orbitals, which aren't counted, often outweigh it."]}, "run_times": {"this_property": ["r²SCAN single point with electric field gradients (8 atoms, 3,087 k-points): 13 s on 16 vCPUs (AMD EPYC).", "r²SCAN single point with electric field gradients (8 atoms, 1,600 k-points): 38 s on 4 vCPUs (Intel Xeon).", "r²SCAN single point (8 atoms, 800 k-points): 36 s on 4 vCPUs (Intel Xeon).", "Together these used 8.4 vCPU-minutes."]}}